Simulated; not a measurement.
{"formula": "Sr6Mn5O15", "space_group": "R32", "property": "electric field gradients and quadrupole couplings", "method": {"name": "r²SCAN+U (U = 1.7 eV on Mn)", "program": "dft", "known_error": "In our tests on 74 crystals, none a known magnet or with a U, 83 quadrupole couplings lay typically 10% from the measured ones, but small ones can be far off, and in four salts with nearly degenerate d orbitals Fe's Mössbauer splittings were mostly 1.6 to 3 times too large."}, "notes": ["The gradients are for atoms at rest. Vzz is the tensor's principal value of largest size. A coupling is the size of eQVzz/h, for the isotope's tabulated quadrupole moment Q (Stone, IAEA, INDC(NDS)-0833, 2021). A site's number counts its element's sites in the structure's order.", "The gradients are those of the magnetic state, whose order, uneven filling of the orbitals or slight distortion can give a site a gradient or an asymmetry that the structure's symmetry forbids. Where it makes a site's atoms differ, the largest is given. An NQR line leaves out the hyperfine field of that order, which would split it.", "The remaining notes are on the crystal's structure and ground state.", "In our tests on oxides, the gap in r²SCAN with a U missed measured ones by 0.5 eV on average, and was about as often too wide as too narrow.", "r²SCAN+U can choose the wrong magnetic order, or give one to a crystal that really has none."], "values": {"sites": {"Sr1": {"Vzz_1e21_V_per_m2": 2.75, "asymmetry": 0.44, "isotope": "87Sr", "quadrupole_coupling_size_MHz": 20.3, "highest_NQR_line_MHz": 3.33}, "Sr2": {"Vzz_1e21_V_per_m2": -6.14, "asymmetry": 0.76, "isotope": "87Sr", "quadrupole_coupling_size_MHz": 45.3, "highest_NQR_line_MHz": 7.18}, "Mn1": {"Vzz_1e21_V_per_m2": -5.1, "asymmetry": 0.0, "Vzz_axis": "along c", "isotope": "55Mn", "quadrupole_coupling_size_MHz": 40.7, "highest_NQR_line_MHz": 12.2}, "Mn2": {"Vzz_1e21_V_per_m2": -1.21, "asymmetry": 0.0, "Vzz_axis": "along c", "isotope": "55Mn", "quadrupole_coupling_size_MHz": 9.65, "highest_NQR_line_MHz": 2.9}, "Mn3": {"Vzz_1e21_V_per_m2": -1.44, "asymmetry": 0.0, "Vzz_axis": "along c", "isotope": "55Mn", "quadrupole_coupling_size_MHz": 11.5, "highest_NQR_line_MHz": 3.45}, "O1": {"Vzz_1e21_V_per_m2": -6.53, "asymmetry": 0.07, "isotope": "17O", "quadrupole_coupling_size_MHz": 4.04, "highest_NQR_line_MHz": 1.21}, "O2": {"Vzz_1e21_V_per_m2": 6.48, "asymmetry": 0.23, "isotope": "17O", "quadrupole_coupling_size_MHz": 4.01, "highest_NQR_line_MHz": 1.19}, "O3": {"Vzz_1e21_V_per_m2": -6.13, "asymmetry": 0.38, "isotope": "17O", "quadrupole_coupling_size_MHz": 3.79, "highest_NQR_line_MHz": 1.11}}}, "structure": {"cell": {"a": 9.561, "c": 12.683}, "sites": [["Sr", "9d", 0.3546, 0, 0], ["Sr", "9e", 0.6679, 0, 0.5], ["Mn", "3a", 0, 0, 0], ["Mn", "6c", 0, 0, 0.2057], ["Mn", "6c", 0, 0, 0.4037], ["O", "9e", 0.1523, 0, 0.5], ["O", "18f", 0.0116, 0.1635, 0.1246], ["O", "18f", 0.0095, 0.8484, 0.6868]], "relaxed_in": "r²SCAN+U (U = 1.7 eV on Mn)", "starting_structure": "a guess, made by putting other elements into another crystal's structure, and relaxing or resizing it with learned potentials"}, "ground_state": {"method": "r²SCAN+U", "program": "dft", "energy_above_hull_meV_per_atom": 17, "magnetic_order": "antiferromagnetic"}, "notes_on_the_results": {"notes": ["By Löwdin's projections, Mn1's d orbitals hold 5.26 electrons, and dxy + dx²−y² − (dxz + dyz)/2 − dz² is −0.02, with z along the axis of Vzz; Mn2's d orbitals hold 5.07 electrons, and dxy + dx²−y² − (dxz + dyz)/2 − dz² is −0.01, with z along the axis of Vzz; Mn3's d orbitals hold 5.06 electrons, and dxy + dx²−y² − (dxz + dyz)/2 − dz² is −0.01, with z along the axis of Vzz. These counts move charge from anions to cations, so they compare only between sites with like neighbours, and to about 0.03 electron. A positive imbalance makes Vzz more positive, but uneven p orbitals, which aren't counted, often outweigh it."]}, "run_times": {"this_property": ["r²SCAN+U single point with electric field gradients (52 atoms, 4×4×4 k-mesh, spin-polarised): 2.4 min on 16 vCPUs (AMD EPYC).", "r²SCAN+U single point (52 atoms, 4×4×4 k-mesh, spin-polarised): 2.8 min on 16 vCPUs (AMD EPYC).", "Together these used 82 vCPU-minutes."]}}